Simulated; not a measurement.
{"step": "AlBrI3* → AlBrI2* + I*", "face": "γ-TiAl(110)", "about": "Part of a network of reactions for the thermal atomic layer deposition of TiAl on itself. The slab was cut from the crystal at rev-vdW-DF2's lattice (a = 2.808, c = 4.064 Å), and is 8.4 Å thick, with its lowest 57% of atoms held and Al outermost. Its indices are those of the usual four-atom cell, whose a is √2 times that one. In rev-vdW-DF2 it had the lowest surface energy, by only 1 to 3%, of 8 endings of 5 low-index faces that aren't polar, each in its smallest cell, at chemical potentials midway between those of the film's equilibria with its two neighbouring solids. In rev-vdW-DF2's tests of this slab with Cl, CO and an adatom, a finer k-mesh than the energies' moved an energy of adsorption by up to 0.02 eV (1.3%), a wider cell (where the site was the same) by 0.02 eV (1.4%), and more held layers by 0.09 eV (6.0%), where the percentages are of those energies' mean size. The film is taken to be this form of the crystal, though it may grow in another, or be amorphous. The clean slab has no moment in rev-vdW-DF2, but r²SCAN+rVV10 has a magnetic state that is 5 meV an atom lower, which isn't used.", "method": "Plane-wave PAW DFT in our DFT code. rev-vdW-DF2 made the structures and vibrations, from starts that learned potentials proposed, and r²SCAN+rVV10, optB88-vdW and RPBE are single points on those structures. optB88-vdW is close kin to rev-vdW-DF2, so their agreement shows little, and RPBE has no dispersion, so it binds large fragments too weakly. A star marks what is adsorbed. Each fragment is alone in its cell on a clean face, where a film that grows is crowded and rough. Energies are electronic, with no zero-point energy unless they say so. The slab is Al48Ti36, with its lowest 48 atoms held, in a cell of 1.37 nm² by 25 Å, with a dipole correction. Its k-mesh is 2×2 shifted for structures and 3×3 for energies, which are extrapolated from a Gaussian smearing of 0.2 eV. Each energy had a search for lower electronic states. rev-vdW-DF2's also tested for a magnet, and the other methods have spin only where it found one. Wavenumbers are with the slab held still, so by the reduced mass the stretch of a bond to one of its atoms is too low, by up to about half where that atom is much the lighter. Reactants and products are each at their lowest found, and apart, from runs that aren't among those timed here. Atoms count as bonded within 1.22 times the sum of their covalent radii plus 0.1 Å, and hollows of different stacking aren't told apart.", "search": "The learned potential PET-MAD began 18 scans and 40 guesses with the bonds half made, and refined the lowest, which it also tried at 24 other places. Another learned potential climbed from 32 copies of the lowest tops. DFT tried 3 of the lowest paths, and a lower one may exist. Moves between sites and conformers are taken to be faster than the step. One calculator jumped between all these structures, which is the likely cause of any warning on its trajectory's energy.", "known_errors": ["Against 15 barriers of small molecules on Ru, Rh, Ir and NiAl, derived from measurements (three are those of functionals that match molecular beams, one of them RPBE), the mean absolute error was 0.41 eV (46% of the mean size) in rev-vdW-DF2, 0.50 (55%) in r²SCAN+rVV10, 0.35 (39%) in optB88-vdW and 0.16 (18%) in RPBE. On average rev-vdW-DF2 put the 7 from the gas 0.56 eV (77%) too low, the 5 splittings on the surface 0.29 eV (31%) too low and the 3 recombinations 0.28 eV (22%) too high. In rev-vdW-DF2, 29 differences between them of over 0.2 eV (0.87 on average) were 58% off, and 86% had the right sign. So rev-vdW-DF2 missed our pass mark (0.2 eV and 25%, with differences under 50% off and 85% right in sign). RPBE met it. Trends between faces are barely tested. No measured case had a halogen, a precursor or a large ligand, or was on Mo or a silicide.", "In all 26 whole reactions that were checked against tabulated enthalpies (of metal halides, carbonyls and RuO₄), all four methods put the way from the gaseous precursor to the film too far uphill, by a mean 1.6 to 1.9 eV a molecule (47% to 57% of the mean size). Their spread doesn't show this error, and how it's shared among the steps is unknown.", "A random 162 steps were searched again on PET-MAD alone, about three times as hard and from another seed. In rev-vdW-DF2 its top was over 0.1 eV lower (about 14% of a typical barrier) in 24, and that much higher in 11. Only 10 of the lower ones were converged saddles that lead to the products, and those were at most 0.5 eV lower.", "As a test of the program alone, VASP made r²SCAN+rVV10 single points on the same structures for 1099 steps of smaller fragments without spin. Its barriers differed from our DFT code's by a mean 0.004 eV (0.6% of their mean size), and by at most 0.03."], "outcome": "The top is a saddle that was converged on DFT's forces, with a negative curvature along its mode. DFT relaxations from its two sides gave the structures before and after it. Those could stop at 0.05 eV/Å, so either may be a shelf and no true minimum.", "top_above_the_reactants_eV": {"rev-vdW-DF2": 0.05, "r²SCAN+rVV10": 0.07, "optB88-vdW": 0.03, "RPBE": 0.0, "range": "0.07 eV, of values near zero (0.04 eV without RPBE)"}, "reaction_energy_eV": {"rev-vdW-DF2": -0.59, "r²SCAN+rVV10": -0.69, "optB88-vdW": -0.68, "RPBE": -1.09, "range": "0.50 eV, 66% of their mean size (0.10 eV without RPBE)", "signs": "agree"}, "rates": {"about": "By transition-state theory, at kT/h over the highest in free energy of the top and the two sides, with no tunnelling, diffusion or count of equivalent paths. Where two fragments meet, a constant is per site, and is to be multiplied by both coverages. The adsorbate's atoms vibrate harmonically on a rigid slab, with imaginary modes and those under 50 cm⁻¹ raised to that, which understates the entropy of what is loosely bound.", "°C": [200, 300, 400], "forward": {"rev-vdW-DF2_zero_point_change_to_the_top_eV": 0.0, "rev-vdW-DF2_prefactor_over_the_top_at_300_°C_per_s": "1.7e+12", "log10_rate_constant_per_s": {"rev-vdW-DF2": [11.7, 11.8, 11.9], "r²SCAN+rVV10": [11.6, 11.7, 11.8], "optB88-vdW": [12.0, 12.0, 12.0], "RPBE": [12.2, 12.2, 12.2], "range": [0.6, 0.5, 0.4], "range_without_RPBE": [0.4, 0.3, 0.2]}}, "backward": {"rev-vdW-DF2_zero_point_change_to_the_top_eV": 0.0, "rev-vdW-DF2_prefactor_over_the_top_at_300_°C_per_s": "2.0e+12", "log10_rate_constant_per_s": {"rev-vdW-DF2": [5.5, 6.7, 7.5], "r²SCAN+rVV10": [4.2, 5.6, 6.6], "optB88-vdW": [4.8, 6.1, 7.0], "RPBE": [0.7, 2.7, 4.1], "range": [4.8, 4.0, 3.4], "range_without_RPBE": [1.3, 1.1, 0.9]}}}, "in_rev-vdW-DF2": {"apart": {"AlBrI3*": "Al to 2 Al and 2 Ti; Br to 1 Al; I to 2 Al and 2 Ti (×2); I to 1 Al", "AlBrI2*": "Al to 4 Al and 1 Ti; Br to 1 Al; I to 1 Al (×2)", "I*": "I to 2 Al"}, "along_the_path": {"before": {"eV_against_the_top_on_the_structures_mesh": -0.05, "parting_Al1–I4_Å": 3.02, "bonded": "Al to 2 Al and 2 Ti; Br to 1 Al; I to 2 Al and 2 Ti (×2); I to 1 Al"}, "top": {"eV_against_the_top_on_the_structures_mesh": 0.0, "parting_Al1–I4_Å": 3.27, "bonded": "Al to 2 Al and 2 Ti; Br to 1 Al; I to 2 Al; I to 2 Al and 2 Ti; I to 1 Al"}, "after": {"eV_against_the_top_on_the_structures_mesh": -0.6, "parting_Al1–I4_Å": 4.31, "bonded": "Al to 4 Al and 1 Ti; Br to 1 Al; I to 1 Al (×2); I to 2 Al and 2 Ti"}}, "at_the_top": {"bonds_to_the_slab_Å": {"Al1–Al(s)": [2.73, 2.74], "Al1–Ti(s)": [2.81, 3.05], "Br2–Al(s)": [2.74], "I3–Al(s)": [2.9, 3.19], "I4–Al(s)": [2.82, 2.83], "I4–Ti(s)": [3.09, 3.11], "I5–Al(s)": [3.0]}, "own_bonds_Å": {"Al1–Br2": 2.46, "Al1–I3": 2.83, "Al1–I5": 2.68}, "bader_charge_e": -1.87, "bader_charges_e": {"Al1": 0.95, "Br2": -0.79, "I3": -0.64, "I4": -0.7, "I5": -0.69}, "work_function_eV": {"clean": 4.29, "with_it": 4.39}, "d_band_centre_of_the_bonded_atoms_when_clean_eV": 1.13, "largest_move_of_a_slab_atom_Å": 0.35, "wavenumbers_cm-1": "37i 29 33 36 53 59 66 70 78 89 92 112 161 270 313", "structure_Å": "Al1 0.00 0.00 1.49; Br2 2.01 0.39 2.84; I3 0.18 -2.77 2.03; I4 0.00 3.27 1.60; I5 -2.10 0.33 3.11; Ti(s) 0.00 -1.01 -1.13; Ti(s) -0.01 1.66 -1.07; Al(s) -2.36 0.30 0.13; Al(s) 2.34 0.30 0.12; Al(s) 2.23 -2.50 0.00; Al(s) -2.23 -2.45 -0.04; Ti(s) 0.01 4.48 -1.25; Al(s) -2.34 3.13 0.02; Al(s) 2.33 3.11 0.02"}}, "run_times": ["a search for a fragment's poses with the learned potential PET-MAD (89 atoms): 714 s on 16 vCPUs (AMD EPYC).", "a search for a step's saddles with the learned potential PET-MAD (89 atoms): 1,001 s on 16 vCPUs (AMD EPYC).", "rev-vdW-DF2 search for a saddle and its ends in our DFT code, with the learned potential PET-MAD choosing the steps, 2 runs (89 atoms): 242 to 1,033 s each on 16 vCPUs (AMD EPYC).", "rev-vdW-DF2 relaxation of a slab in our DFT code (84 atoms): 24 s on 16 vCPUs (AMD EPYC).", "rev-vdW-DF2 single point on a slab in our DFT code, with a search for lower electronic states, 3 runs (84 to 89 atoms): 22 to 282 s each on 16 vCPUs (AMD EPYC).", "r²SCAN+rVV10 single point on a slab in our DFT code, with a search for lower electronic states, 2 runs (84 to 89 atoms): 85 to 129 s each on 16 vCPUs (AMD EPYC).", "optB88-vdW single point on a slab in our DFT code, with a search for lower electronic states, 2 runs (84 to 89 atoms): 35 to 95 s each on 16 vCPUs (AMD EPYC, Intel Xeon).", "RPBE single point on a slab in our DFT code, with a search for lower electronic states, 2 runs (84 to 89 atoms): 26 to 36 s each on 16 vCPUs (AMD EPYC).", "searches for saddles and their ends with a learned potential, and not DFT (89 atoms): 19 s on one shared H100.", "rev-vdW-DF2 force constants of an adsorbate by finite differences in our DFT code (89 atoms): 332 s on 16 vCPUs (AMD EPYC)."]}